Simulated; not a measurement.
{"material": "amorphous Ti₀.₈Al₀.₂O₁.₆₃N₀.₁₈ on GaN", "family": "amorphous insulators on GaN and silicon carbide", "design": {"channel": "GaN", "host": "Ti", "guest": "Al", "share": 0.2, "nitrogen": 0.1}, "what": "one periodic stack of amorphous Ti₀.₈Al₀.₂O₁.₆₃N₀.₁₈ and GaN(0001), with two interfaces", "formula": "Al8Ga120Ti32H18N128O73", "method": "Quenched from the melt with the learned potential PET-MAD, and partly relaxed in r²SCAN with the channel's inner planes held. The barriers use this stack's line-up, HSE06 edges for the channel, and dielectric-dependent PBE0 edges for the vibrating glass. The channel is two mirrored halves, whose backs are capped with hydrogen and face each other across a gap.", "check_against_measurements": {"summary": "Barriers for holes were compared with 18 photoemission values from three groups, mostly of simple oxides on GaN. A change of insulator within one group's values was 0.63 eV off, against 1.03 eV for predicting no change, but among the metal oxides alone it was hardly better than predicting no change. Barriers for electrons failed the same check (1.6 eV off, no better than no change), and oxynitrides, the interface's own dipole and the other properties are unchecked.", "properties": {"barrier for holes": {"bar": "missed, with an error in a change of 0.63 eV, where 0.5 was allowed and predicting no change gives 1.03", "least_change_taken_as_resolved": "0.65 eV"}}, "failed": {"barrier for electrons": "an error in a change of 1.63 eV, against a bar of 0.50 and 1.60 for predicting no change"}}, "known_limit": "Against 12 measured cases on GaN and SiC, ten of this method's conduction edges were within about 0.8 eV, as often high as low. MgO's was about 3 eV too low, and that of an oxide of Al and Ti 1.5 eV too high. So a change in the barrier for electrons between insulators was no better than predicting none.", "caveats": ["By our own rule, a cell is partly crystallised if its cations' strongest Bragg peak is over half a perfect crystal's. Glassy ones have 0.15 to 0.4 of it, and some lie between.", "The hybrid's gaps of these glasses can miss those of real films by about 2 eV either way. Silica's is 9.9 eV against a measured 8.9 (Afanas'ev and Stesmans, 2000), and MgO's barriers on GaN are 2.3 eV for holes and 0.1 for electrons, against a measured 1.2 and 2.8 (Supardan and colleagues, 2019)."], "why_null": "On GaN, this method put the conduction edge about 3 eV too low for MgO, and 1.5 eV too high for an oxide of Al and Ti, so it gives no barrier for electrons for insulators like those.", "against_photoemission": "This very pair wasn't compared. In the check's TiO₂ on GaN, the insulator's conduction edge over the channel's valence edge is 0.53 eV above one group's measured value, and the barrier for holes is 0.34 eV above one group's measured value. Nitrogen moves the valence edge, and this design may miss by another amount.", "quench_ps": 13.8, "partly_crystallised": false, "strongest_bragg_peak_of_the_cations": 0.372, "barriers_ev": {"electrons": null, "holes": 0.562}, "r2scan_gap_at_one_k_point_ev": 2.091, "largest_force_left_ev_angstrom": 0.387, "structure_from_learned_potential": {"lattice_angstrom": [[9.567, 5.524, 0.0], [-9.567, 5.524, 0.0], [0.0, 0.0, 46.208]], "sites_fractional": [["Ga", 0.0025, 0.5067, 0.606], ["Ga", 0.1701, 0.8375, 0.6093], ["Ga", 0.0009, 0.0072, 0.607], ["Ga", 0.1673, 0.3383, 0.6092], ["Ga", 0.3403, 0.6761, 0.6095], ["Ga", 0.333, 0.1712, 0.6069], ["Ga", 0.4976, 0.5024, 0.6066], ["Ga", 0.6687, 0.8375, 0.6049], ["Ga", 0.499, 0.005, 0.6063], ["Ga", 0.6668, 0.3367, 0.6063], ["Ga", 0.8316, 0.6699, 0.6072], ["Ga", 0.8313, 0.1698, 0.6052], ["N", 0.1729, 0.6738, 0.5938], ["N", 0.3315, 0.0034, 0.5933], ["N", 0.168, 0.1734, 0.5935], ["N", 0.3315, 0.5053, 0.5937], ["N", 0.5024, 0.8401, 0.5929], ["N", 0.5, 0.3368, 0.593], ["N", 0.6645, 0.6679, 0.5929], ["N", 0.8356, 0.005, 0.5919], ["N", 0.665, 0.1699, 0.5923], ["N", 0.8332, 0.504, 0.5932], ["N", 0.0023, 0.838, 0.5951], ["N", 0.0009, 0.3374, 0.5941], ["Ga", 0.1687, 0.6685, 0.5515], ["Ga", 0.3326, 0.0001, 0.5512], ["Ga", 0.167, 0.1681, 0.5513], ["Ga", 0.3326, 0.5008, 0.5516], ["Ga", 0.4995, 0.8336, 0.5509], ["Ga", 0.4998, 0.3336, 0.5509], ["Ga", 0.6661, 0.6663, 0.5508], ["Ga", 0.834, 0.0006, 0.5503], ["Ga", 0.6661, 0.1667, 0.5505], ["Ga", 0.8331, 0.5004, 0.5509], ["Ga", 0.001, 0.8341, 0.5518], ["Ga", 0.001, 0.334, 0.5513], ["N", 0.0, 0.5, 0.5371], ["N", 0.1667, 0.8333, 0.5371], ["N", 0.0, 0.0, 0.5371], ["N", 0.1667, 0.3333, 0.5371], ["N", 0.3333, 0.6667, 0.5371], ["N", 0.3333, 0.1667, 0.5371], ["N", 0.5, 0.5, 0.5371], ["N", 0.6667, 0.8333, 0.5371], ["N", 0.5, 0.0, 0.5371], ["N", 0.6667, 0.3333, 0.5371], ["N", 0.8333, 0.6667, 0.5371], ["N", 0.8333, 0.1667, 0.5371], ["Ga", 0.0, 0.5, 0.4948], ["Ga", 0.1667, 0.8333, 0.4948], ["Ga", 0.0, 0.0, 0.4948], ["Ga", 0.1667, 0.3333, 0.4948], ["Ga", 0.3333, 0.6667, 0.4948], ["Ga", 0.3333, 0.1667, 0.4948], ["Ga", 0.5, 0.5, 0.4948], ["Ga", 0.6667, 0.8333, 0.4948], ["Ga", 0.5, 0.0, 0.4948], ["Ga", 0.6667, 0.3333, 0.4948], ["Ga", 0.8333, 0.6667, 0.4948], ["Ga", 0.8333, 0.1667, 0.4948], ["N", 0.1667, 0.6667, 0.4809], ["N", 0.3333, 1.0, 0.4809], ["N", 0.1667, 0.1667, 0.4809], ["N", 0.3333, 0.5, 0.4809], ["N", 0.5, 0.8333, 0.4809], ["N", 0.5, 0.3333, 0.4809], ["N", 0.6667, 0.6667, 0.4809], ["N", 0.8333, 1.0, 0.4809], ["N", 0.6667, 0.1667, 0.4809], ["N", 0.8333, 0.5, 0.4809], ["N", 0.0, 0.8333, 0.4809], ["N", 1.0, 0.3333, 0.4809], ["Ga", 0.1667, 0.6667, 0.4386], ["Ga", 0.3333, 1.0, 0.4386], ["Ga", 0.1667, 0.1667, 0.4386], ["Ga", 0.3333, 0.5, 0.4386], ["Ga", 0.5, 0.8333, 0.4386], ["Ga", 0.5, 0.3333, 0.4386], ["Ga", 0.6667, 0.6667, 0.4386], ["Ga", 0.8333, 1.0, 0.4386], ["Ga", 0.6667, 0.1667, 0.4386], ["Ga", 0.8333, 0.5, 0.4386], ["Ga", 0.0, 0.8333, 0.4386], ["Ga", 1.0, 0.3333, 0.4386], ["N", 0.0, 0.5, 0.4247], ["N", 0.1667, 0.8333, 0.4247], ["N", 0.0, 0.0, 0.4247], ["N", 0.1667, 0.3333, 0.4247], ["N", 0.3333, 0.6667, 0.4247], ["N", 0.3333, 0.1667, 0.4247], ["N", 0.5, 0.5, 0.4247], ["N", 0.6667, 0.8333, 0.4247], ["N", 0.5, 0.0, 0.4247], ["N", 0.6667, 0.3333, 0.4247], ["N", 0.8333, 0.6667, 0.4247], ["N", 0.8333, 0.1667, 0.4247], ["Ga", 0.0, 0.5, 0.3824], ["Ga", 0.1667, 0.8333, 0.3824], ["Ga", 0.0, 0.0, 0.3824], ["Ga", 0.1667, 0.3333, 0.3824], ["Ga", 0.3333, 0.6667, 0.3824], ["Ga", 0.3333, 0.1667, 0.3824], ["Ga", 0.5, 0.5, 0.3824], ["Ga", 0.6667, 0.8333, 0.3824], ["Ga", 0.5, 0.0, 0.3824], ["Ga", 0.6667, 0.3333, 0.3824], ["Ga", 0.8333, 0.6667, 0.3824], ["Ga", 0.8333, 0.1667, 0.3824], ["N", 0.1667, 0.6667, 0.3685], ["N", 0.3333, 1.0, 0.3685], ["N", 0.1667, 0.1667, 0.3685], ["N", 0.3333, 0.5, 0.3685], ["N", 0.5, 0.8333, 0.3685], ["N", 0.5, 0.3333, 0.3685], ["N", 0.6667, 0.6667, 0.3685], ["N", 0.8333, 1.0, 0.3685], ["N", 0.6667, 0.1667, 0.3685], ["N", 0.8333, 0.5, 0.3685], ["N", 0.0, 0.8333, 0.3685], ["N", 1.0, 0.3333, 0.3685], ["H", 0.3333, 1.0, 0.3465], ["H", 0.1667, 0.1667, 0.3465], ["H", 0.3333, 0.5, 0.3465], ["H", 0.5, 0.8333, 0.3465], ["H", 0.6667, 0.6667, 0.3465], ["H", 0.6667, 0.1667, 0.3465], ["H", 0.8333, 0.5, 0.3465], ["H", 0.0, 0.8333, 0.3465], ["H", 1.0, 0.3333, 0.3465], ["Ga", 0.9918, 0.4953, 0.9994], ["Ga", 0.1633, 0.8276, 0.9988], ["Ga", 0.9973, 0.9959, 0.9986], ["Ga", 0.1592, 0.3293, 0.0007], ["Ga", 0.327, 0.6603, 0.0002], ["Ga", 0.3249, 0.1612, 0.999], ["Ga", 0.493, 0.4934, 0.9996], ["Ga", 0.6604, 0.8277, 0.001], ["Ga", 0.4915, 0.997, 0.9991], ["Ga", 0.6579, 0.33, 0.0004], ["Ga", 0.8285, 0.6638, 0.0013], ["Ga", 0.8289, 0.1645, 0.0017], ["N", 0.1607, 0.6617, 0.0137], ["N", 0.3255, 0.9953, 0.0139], ["N", 0.1601, 0.1626, 0.0138], ["N", 0.3281, 0.4958, 0.0141], ["N", 0.4927, 0.8306, 0.0132], ["N", 0.4905, 0.3266, 0.0143], ["N", 0.6593, 0.6601, 0.0143], ["N", 0.8303, 0.9959, 0.0132], ["N", 0.6593, 0.1625, 0.0134], ["N", 0.8271, 0.4951, 0.0145], ["N", 0.9989, 0.8315, 0.0135], ["N", 0.9953, 0.3325, 0.0147], ["Ga", 0.1658, 0.6662, 0.0559], ["Ga", 0.3322, 0.9995, 0.0558], ["Ga", 0.1662, 0.166, 0.0559], ["Ga", 0.333, 0.4995, 0.0562], ["Ga", 0.4987, 0.8333, 0.0558], ["Ga", 0.4986, 0.3324, 0.0561], ["Ga", 0.6655, 0.6652, 0.0563], ["Ga", 0.8338, 0.9994, 0.0559], ["Ga", 0.6652, 0.1662, 0.056], ["Ga", 0.8329, 0.4992, 0.0563], ["Ga", 0.0008, 0.8337, 0.0558], ["Ga", 0.0001, 0.3341, 0.0565], ["N", 0.0, 0.5, 0.0701], ["N", 0.1667, 0.8333, 0.0701], ["N", 0.0, 0.0, 0.0701], ["N", 0.1667, 0.3333, 0.0701], ["N", 0.3333, 0.6667, 0.0701], ["N", 0.3333, 0.1667, 0.0701], ["N", 0.5, 0.5, 0.0701], ["N", 0.6667, 0.8333, 0.0701], ["N", 0.5, 0.0, 0.0701], ["N", 0.6667, 0.3333, 0.0701], ["N", 0.8333, 0.6667, 0.0701], ["N", 0.8333, 0.1667, 0.0701], ["Ga", 0.0, 0.5, 0.1124], ["Ga", 0.1667, 0.8333, 0.1124], ["Ga", 0.0, 0.0, 0.1124], ["Ga", 0.1667, 0.3333, 0.1124], ["Ga", 0.3333, 0.6667, 0.1124], ["Ga", 0.3333, 0.1667, 0.1124], ["Ga", 0.5, 0.5, 0.1124], ["Ga", 0.6667, 0.8333, 0.1124], ["Ga", 0.5, 0.0, 0.1124], ["Ga", 0.6667, 0.3333, 0.1124], ["Ga", 0.8333, 0.6667, 0.1124], ["Ga", 0.8333, 0.1667, 0.1124], ["N", 0.1667, 0.6667, 0.1263], ["N", 0.3333, 1.0, 0.1263], ["N", 0.1667, 0.1667, 0.1263], ["N", 0.3333, 0.5, 0.1263], ["N", 0.5, 0.8333, 0.1263], ["N", 0.5, 0.3333, 0.1263], ["N", 0.6667, 0.6667, 0.1263], ["N", 0.8333, 1.0, 0.1263], ["N", 0.6667, 0.1667, 0.1263], ["N", 0.8333, 0.5, 0.1263], ["N", 0.0, 0.8333, 0.1263], ["N", 1.0, 0.3333, 0.1263], ["Ga", 0.1667, 0.6667, 0.1686], ["Ga", 0.3333, 1.0, 0.1686], ["Ga", 0.1667, 0.1667, 0.1686], ["Ga", 0.3333, 0.5, 0.1686], ["Ga", 0.5, 0.8333, 0.1686], ["Ga", 0.5, 0.3333, 0.1686], ["Ga", 0.6667, 0.6667, 0.1686], ["Ga", 0.8333, 1.0, 0.1686], ["Ga", 0.6667, 0.1667, 0.1686], ["Ga", 0.8333, 0.5, 0.1686], ["Ga", 0.0, 0.8333, 0.1686], ["Ga", 1.0, 0.3333, 0.1686], ["N", 0.0, 0.5, 0.1825], ["N", 0.1667, 0.8333, 0.1825], ["N", 0.0, 0.0, 0.1825], ["N", 0.1667, 0.3333, 0.1825], ["N", 0.3333, 0.6667, 0.1825], ["N", 0.3333, 0.1667, 0.1825], ["N", 0.5, 0.5, 0.1825], ["N", 0.6667, 0.8333, 0.1825], ["N", 0.5, 0.0, 0.1825], ["N", 0.6667, 0.3333, 0.1825], ["N", 0.8333, 0.6667, 0.1825], ["N", 0.8333, 0.1667, 0.1825], ["Ga", 0.0, 0.5, 0.2248], ["Ga", 0.1667, 0.8333, 0.2248], ["Ga", 0.0, 0.0, 0.2248], ["Ga", 0.1667, 0.3333, 0.2248], ["Ga", 0.3333, 0.6667, 0.2248], ["Ga", 0.3333, 0.1667, 0.2248], ["Ga", 0.5, 0.5, 0.2248], ["Ga", 0.6667, 0.8333, 0.2248], ["Ga", 0.5, 0.0, 0.2248], ["Ga", 0.6667, 0.3333, 0.2248], ["Ga", 0.8333, 0.6667, 0.2248], ["Ga", 0.8333, 0.1667, 0.2248], ["N", 0.1667, 0.6667, 0.2387], ["N", 0.3333, 1.0, 0.2387], ["N", 0.1667, 0.1667, 0.2387], ["N", 0.3333, 0.5, 0.2387], ["N", 0.5, 0.8333, 0.2387], ["N", 0.5, 0.3333, 0.2387], ["N", 0.6667, 0.6667, 0.2387], ["N", 0.8333, 1.0, 0.2387], ["N", 0.6667, 0.1667, 0.2387], ["N", 0.8333, 0.5, 0.2387], ["N", 0.0, 0.8333, 0.2387], ["N", 1.0, 0.3333, 0.2387], ["H", 0.3333, 1.0, 0.2608], ["H", 0.1667, 0.1667, 0.2608], ["H", 0.3333, 0.5, 0.2608], ["H", 0.5, 0.8333, 0.2608], ["H", 0.6667, 0.6667, 0.2608], ["H", 0.6667, 0.1667, 0.2608], ["H", 0.8333, 0.5, 0.2608], ["H", 0.0, 0.8333, 0.2608], ["H", 1.0, 0.3333, 0.2608], ["O", 0.8006, 0.1558, 0.6452], ["O", 0.837, 0.0508, 0.8621], ["O", 0.7731, 0.9757, 0.7532], ["Ti", 0.0954, 0.6632, 0.6719], ["O", 0.0291, 0.5866, 0.8531], ["N", 0.9808, 0.4958, 0.9573], ["Ti", 0.3817, 0.9084, 0.7383], ["Ti", 0.9409, 0.8211, 0.9339], ["O", 0.4944, 0.1743, 0.6873], ["Ti", 0.485, 0.3377, 0.6729], ["Ti", 0.1422, 0.1547, 0.675], ["N", 0.8419, 0.6704, 0.961], ["Ti", 0.8082, 0.5094, 0.9417], ["Ti", 0.6686, 0.1799, 0.7829], ["N", 0.309, 0.1504, 0.9575], ["O", 0.4193, 0.5934, 0.7033], ["O", 0.3011, 0.3135, 0.9191], ["Ti", 0.6222, 0.7939, 0.9248], ["Ti", 0.1034, 0.4982, 0.8781], ["Ti", 0.0247, 0.7005, 0.7689], ["N", 0.3287, 0.3214, 0.6949], ["O", 0.729, 0.4441, 0.8663], ["O", 0.965, 0.1081, 0.6967], ["Al", 0.8403, 0.01, 0.8985], ["O", 0.6396, 0.6569, 0.8586], ["Ti", 0.3896, 0.4508, 0.7259], ["O", 0.986, 0.1544, 0.9172], ["N", 0.3799, 0.6911, 0.6503], ["O", 0.6961, 0.8629, 0.6442], ["O", 0.9068, 0.6452, 0.9103], ["O", 0.6471, 0.3134, 0.646], ["Ti", 0.6602, 0.1876, 0.6713], ["O", 0.5825, 0.302, 0.7792], ["Al", 0.3969, 0.1938, 0.7777], ["O", 0.7941, 0.8189, 0.6988], ["O", 0.3229, 0.1604, 0.6472], ["O", 0.2926, 0.6197, 0.9602], ["O", 0.8, 0.2972, 0.6953], ["O", 0.808, 0.2615, 0.7579], ["O", 0.8108, 0.6736, 0.6463], ["O", 0.182, 0.3494, 0.65], ["O", 0.8182, 0.3353, 0.9151], ["O", 0.4528, 0.4584, 0.9603], ["O", 0.841, 0.1915, 0.9625], ["O", 0.2164, 0.4304, 0.7409], ["Ti", 0.1525, 0.6383, 0.9409], ["Ti", 0.8617, 0.3943, 0.7296], ["Al", 0.1429, 0.1718, 0.9398], ["O", 0.0335, 0.5433, 0.7443], ["O", 0.0175, 0.9949, 0.9576], ["O", 0.6393, 0.8062, 0.9624], ["Ti", 0.6596, 0.291, 0.8937], ["O", 0.1112, 0.9077, 0.91], ["Al", 0.8378, 0.023, 0.7889], ["O", 0.142, 0.4572, 0.9169], ["O", 0.9485, 0.6505, 0.6934], ["O", 0.3678, 0.0895, 0.8081], ["O", 0.4823, 0.1865, 0.914], ["O", 0.2861, 0.7734, 0.8106], ["O", 0.4808, 0.0036, 0.647], ["O", 0.3419, 0.7365, 0.7457], ["Ti", 0.165, 0.3248, 0.7773], ["Ti", 0.2432, 0.9144, 0.8174], ["O", 0.649, 0.9945, 0.6856], ["O", 0.7808, 0.3296, 0.819], ["Ti", 0.9525, 0.3006, 0.936], ["O", 0.012, 0.5412, 0.6448], ["O", 0.1711, 0.5775, 0.6935], ["O", 0.1803, 0.8099, 0.9576], ["O", 0.9968, 0.049, 0.646], ["Al", 0.2013, 0.5817, 0.731], ["O", 0.1554, 0.681, 0.9014], ["Ti", 0.8082, 0.1823, 0.8467], ["O", 0.3065, 0.2872, 0.7742], ["Ti", 0.8442, 0.5018, 0.8317], ["O", 0.3428, 0.0842, 0.7463], ["N", 0.8932, 0.7207, 0.8565], ["O", 0.2415, 0.5574, 0.8537], ["Ti", 0.3248, 0.4803, 0.9338], ["N", 0.1804, 0.0249, 0.6913], ["O", 0.0988, 0.8585, 0.7929], ["Al", 0.479, 0.3293, 0.9379], ["O", 0.9994, 0.5832, 0.8005], ["O", 0.1686, 0.8225, 0.7389], ["O", 0.6703, 0.9622, 0.9118], ["O", 0.4663, 0.4736, 0.6464], ["O", 0.0187, 0.9812, 0.7456], ["Ti", 0.8732, 0.9648, 0.7251], ["O", 0.4596, 0.0047, 0.9598], ["Ti", 0.809, 0.0126, 0.6648], ["Ti", 0.1657, 0.5964, 0.8205], ["O", 0.4569, 0.6249, 0.9141], ["O", 0.544, 0.519, 0.7519], ["O", 0.858, 0.6718, 0.7612], ["O", 0.8126, 0.8768, 0.8082], ["O", 0.1953, 0.8928, 0.8555], ["O", 0.1359, 0.3085, 0.9607], ["Ti", 0.7432, 0.6224, 0.8846], ["O", 0.0074, 0.173, 0.786], ["O", 0.5343, 0.0302, 0.7624], ["O", 0.968, 0.3306, 0.8625], ["O", 0.6626, 0.1702, 0.8683], ["N", 0.8025, 0.8207, 0.9094], ["Ti", 0.3426, 0.0263, 0.9376], ["O", 0.1945, 0.8433, 0.6504], ["O", 0.6244, 0.4893, 0.6907], ["O", 0.7372, 0.442, 0.7358], ["O", 0.3752, 0.9006, 0.6969], ["O", 0.638, 0.4585, 0.9144], ["O", 0.7422, 0.0918, 0.8078], ["Al", 0.479, 0.8667, 0.6699], ["Ti", 0.1697, 0.9863, 0.7304], ["Ti", 0.7708, 0.728, 0.8294], ["O", 0.1837, 0.4686, 0.7989], ["Ti", 0.0671, 0.7722, 0.8803], ["O", 0.6428, 0.3611, 0.9614], ["Ti", 0.7903, 0.6577, 0.6837], ["Ti", 0.3363, 0.5178, 0.6666], ["O", 0.7329, 0.5597, 0.8092], ["Ti", 0.6799, 0.5018, 0.7675], ["Al", 0.3298, 0.0161, 0.6697]]}, "structure_after_r2scan": {"lattice_angstrom": [[9.567, 5.524, 0.0], [-9.567, 5.524, 0.0], [0.0, 0.0, 46.208]], "sites_fractional": [["Ga", 0.0076, 0.5037, 0.6057], ["Ga", 0.1739, 0.8333, 0.6094], ["Ga", 0.0031, 0.0033, 0.607], ["Ga", 0.1708, 0.3352, 0.6086], ["Ga", 0.3407, 0.6697, 0.6088], ["Ga", 0.3347, 0.1666, 0.6061], ["Ga", 0.5004, 0.4982, 0.6069], ["Ga", 0.6695, 0.835, 0.6071], ["Ga", 0.5025, 0.0017, 0.6054], ["Ga", 0.6692, 0.3332, 0.6068], ["Ga", 0.8348, 0.6648, 0.611], ["Ga", 0.8357, 0.1689, 0.6051], ["N", 0.1749, 0.6713, 0.593], ["N", 0.3343, 1.0, 0.5931], ["N", 0.1696, 0.1691, 0.5932], ["N", 0.3355, 0.5014, 0.5933], ["N", 0.5045, 0.8354, 0.5929], ["N", 0.5025, 0.3328, 0.5929], ["N", 0.6704, 0.6671, 0.595], ["N", 0.8357, 0.0008, 0.5927], ["N", 0.6692, 0.1681, 0.5924], ["N", 0.8371, 0.5018, 0.5944], ["N", 0.0033, 0.8325, 0.5962], ["N", 0.0045, 0.3346, 0.5935], ["Ga", 0.1689, 0.6683, 0.5512], ["Ga", 0.3327, 0.9994, 0.551], ["Ga", 0.1671, 0.1676, 0.5511], ["Ga", 0.3332, 0.5004, 0.5514], ["Ga", 0.5001, 0.8329, 0.551], ["Ga", 0.5002, 0.3333, 0.5509], ["Ga", 0.6675, 0.6667, 0.5518], ["Ga", 0.8334, 0.9997, 0.5508], ["Ga", 0.6667, 0.1669, 0.5505], ["Ga", 0.8337, 0.5008, 0.5516], ["Ga", 0.0005, 0.8325, 0.5524], ["Ga", 0.0014, 0.3337, 0.551], ["N", 0.0, 0.5, 0.5371], ["N", 0.1667, 0.8333, 0.5371], ["N", 0.0, 0.0, 0.5371], ["N", 0.1667, 0.3333, 0.5371], ["N", 0.3333, 0.6667, 0.5371], ["N", 0.3333, 0.1667, 0.5371], ["N", 0.5, 0.5, 0.5371], ["N", 0.6667, 0.8333, 0.5371], ["N", 0.5, 0.0, 0.5371], ["N", 0.6667, 0.3333, 0.5371], ["N", 0.8333, 0.6667, 0.5371], ["N", 0.8333, 0.1667, 0.5371], ["Ga", 0.0, 0.5, 0.4948], ["Ga", 0.1667, 0.8333, 0.4948], ["Ga", 0.0, 0.0, 0.4948], ["Ga", 0.1667, 0.3333, 0.4948], ["Ga", 0.3333, 0.6667, 0.4948], ["Ga", 0.3333, 0.1667, 0.4948], ["Ga", 0.5, 0.5, 0.4948], ["Ga", 0.6667, 0.8333, 0.4948], ["Ga", 0.5, 0.0, 0.4948], ["Ga", 0.6667, 0.3333, 0.4948], ["Ga", 0.8333, 0.6667, 0.4948], ["Ga", 0.8333, 0.1667, 0.4948], ["N", 0.1667, 0.6667, 0.4809], ["N", 0.3333, 1.0, 0.4809], ["N", 0.1667, 0.1667, 0.4809], ["N", 0.3333, 0.5, 0.4809], ["N", 0.5, 0.8333, 0.4809], ["N", 0.5, 0.3333, 0.4809], ["N", 0.6667, 0.6667, 0.4809], ["N", 0.8333, 1.0, 0.4809], ["N", 0.6667, 0.1667, 0.4809], ["N", 0.8333, 0.5, 0.4809], ["N", 0.0, 0.8333, 0.4809], ["N", 1.0, 0.3333, 0.4809], ["Ga", 0.1667, 0.6667, 0.4386], ["Ga", 0.3333, 1.0, 0.4386], ["Ga", 0.1667, 0.1667, 0.4386], ["Ga", 0.3333, 0.5, 0.4386], ["Ga", 0.5, 0.8333, 0.4386], ["Ga", 0.5, 0.3333, 0.4386], ["Ga", 0.6667, 0.6667, 0.4386], ["Ga", 0.8333, 1.0, 0.4386], ["Ga", 0.6667, 0.1667, 0.4386], ["Ga", 0.8333, 0.5, 0.4386], ["Ga", 0.0, 0.8333, 0.4386], ["Ga", 1.0, 0.3333, 0.4386], ["N", 0.0, 0.5, 0.4247], ["N", 0.1667, 0.8333, 0.4247], ["N", 0.0, 0.0, 0.4247], ["N", 0.1667, 0.3333, 0.4247], ["N", 0.3333, 0.6667, 0.4247], ["N", 0.3333, 0.1667, 0.4247], ["N", 0.5, 0.5, 0.4247], ["N", 0.6667, 0.8333, 0.4247], ["N", 0.5, 0.0, 0.4247], ["N", 0.6667, 0.3333, 0.4247], ["N", 0.8333, 0.6667, 0.4247], ["N", 0.8333, 0.1667, 0.4247], ["Ga", 0.0, 0.5, 0.3824], ["Ga", 0.1667, 0.8333, 0.3824], ["Ga", 0.0, 0.0, 0.3824], ["Ga", 0.1667, 0.3333, 0.3824], ["Ga", 0.3333, 0.6667, 0.3824], ["Ga", 0.3333, 0.1667, 0.3824], ["Ga", 0.5, 0.5, 0.3824], ["Ga", 0.6667, 0.8333, 0.3824], ["Ga", 0.5, 0.0, 0.3824], ["Ga", 0.6667, 0.3333, 0.3824], ["Ga", 0.8333, 0.6667, 0.3824], ["Ga", 0.8333, 0.1667, 0.3824], ["N", 0.1667, 0.6667, 0.3685], ["N", 0.3333, 1.0, 0.3685], ["N", 0.1667, 0.1667, 0.3685], ["N", 0.3333, 0.5, 0.3685], ["N", 0.5, 0.8333, 0.3685], ["N", 0.5, 0.3333, 0.3685], ["N", 0.6667, 0.6667, 0.3685], ["N", 0.8333, 1.0, 0.3685], ["N", 0.6667, 0.1667, 0.3685], ["N", 0.8333, 0.5, 0.3685], ["N", 0.0, 0.8333, 0.3685], ["N", 1.0, 0.3333, 0.3685], ["H", 0.3333, 1.0, 0.3465], ["H", 0.1667, 0.1667, 0.3465], ["H", 0.3333, 0.5, 0.3465], ["H", 0.5, 0.8333, 0.3465], ["H", 0.6667, 0.6667, 0.3465], ["H", 0.6667, 0.1667, 0.3465], ["H", 0.8333, 0.5, 0.3465], ["H", 0.0, 0.8333, 0.3465], ["H", 1.0, 0.3333, 0.3465], ["Ga", 0.9954, 0.4961, 0.9995], ["Ga", 0.1634, 0.8273, 0.9996], ["Ga", 0.0015, 0.9981, 0.9986], ["Ga", 0.1624, 0.3306, 0.0008], ["Ga", 0.3299, 0.662, 0.0005], ["Ga", 0.3285, 0.1632, 0.9982], ["Ga", 0.4965, 0.4957, 0.9996], ["Ga", 0.6636, 0.8302, 0.0007], ["Ga", 0.4919, 0.9978, 0.9973], ["Ga", 0.6617, 0.3333, 0.9999], ["Ga", 0.8317, 0.6663, 0.001], ["Ga", 0.8311, 0.1651, 0.001], ["N", 0.1635, 0.6621, 0.0141], ["N", 0.3278, 0.9968, 0.0133], ["N", 0.1641, 0.1644, 0.0137], ["N", 0.3313, 0.4972, 0.014], ["N", 0.4958, 0.8334, 0.0127], ["N", 0.4941, 0.3286, 0.0139], ["N", 0.6625, 0.6624, 0.014], ["N", 0.8336, 0.9978, 0.013], ["N", 0.6607, 0.1633, 0.0123], ["N", 0.8303, 0.4972, 0.0143], ["N", 0.0005, 0.8334, 0.0139], ["N", 0.9974, 0.3323, 0.0146], ["Ga", 0.166, 0.666, 0.0561], ["Ga", 0.3327, 0.9999, 0.0555], ["Ga", 0.1667, 0.1661, 0.0558], ["Ga", 0.3333, 0.4996, 0.0561], ["Ga", 0.4991, 0.834, 0.0556], ["Ga", 0.4988, 0.3325, 0.0559], ["Ga", 0.6659, 0.6655, 0.0561], ["Ga", 0.8343, 0.9998, 0.0558], ["Ga", 0.6651, 0.166, 0.0554], ["Ga", 0.8332, 0.4995, 0.0562], ["Ga", 0.0007, 0.8339, 0.056], ["Ga", 0.0002, 0.334, 0.0564], ["N", 0.0, 0.5, 0.0701], ["N", 0.1667, 0.8333, 0.0701], ["N", 0.0, 0.0, 0.0701], ["N", 0.1667, 0.3333, 0.0701], ["N", 0.3333, 0.6667, 0.0701], ["N", 0.3333, 0.1667, 0.0701], ["N", 0.5, 0.5, 0.0701], ["N", 0.6667, 0.8333, 0.0701], ["N", 0.5, 0.0, 0.0701], ["N", 0.6667, 0.3333, 0.0701], ["N", 0.8333, 0.6667, 0.0701], ["N", 0.8333, 0.1667, 0.0701], ["Ga", 0.0, 0.5, 0.1124], ["Ga", 0.1667, 0.8333, 0.1124], ["Ga", 0.0, 0.0, 0.1124], ["Ga", 0.1667, 0.3333, 0.1124], ["Ga", 0.3333, 0.6667, 0.1124], ["Ga", 0.3333, 0.1667, 0.1124], ["Ga", 0.5, 0.5, 0.1124], ["Ga", 0.6667, 0.8333, 0.1124], ["Ga", 0.5, 0.0, 0.1124], ["Ga", 0.6667, 0.3333, 0.1124], ["Ga", 0.8333, 0.6667, 0.1124], ["Ga", 0.8333, 0.1667, 0.1124], ["N", 0.1667, 0.6667, 0.1263], ["N", 0.3333, 1.0, 0.1263], ["N", 0.1667, 0.1667, 0.1263], ["N", 0.3333, 0.5, 0.1263], ["N", 0.5, 0.8333, 0.1263], ["N", 0.5, 0.3333, 0.1263], ["N", 0.6667, 0.6667, 0.1263], ["N", 0.8333, 1.0, 0.1263], ["N", 0.6667, 0.1667, 0.1263], ["N", 0.8333, 0.5, 0.1263], ["N", 0.0, 0.8333, 0.1263], ["N", 1.0, 0.3333, 0.1263], ["Ga", 0.1667, 0.6667, 0.1686], ["Ga", 0.3333, 1.0, 0.1686], ["Ga", 0.1667, 0.1667, 0.1686], ["Ga", 0.3333, 0.5, 0.1686], ["Ga", 0.5, 0.8333, 0.1686], ["Ga", 0.5, 0.3333, 0.1686], ["Ga", 0.6667, 0.6667, 0.1686], ["Ga", 0.8333, 1.0, 0.1686], ["Ga", 0.6667, 0.1667, 0.1686], ["Ga", 0.8333, 0.5, 0.1686], ["Ga", 0.0, 0.8333, 0.1686], ["Ga", 1.0, 0.3333, 0.1686], ["N", 0.0, 0.5, 0.1825], ["N", 0.1667, 0.8333, 0.1825], ["N", 0.0, 0.0, 0.1825], ["N", 0.1667, 0.3333, 0.1825], ["N", 0.3333, 0.6667, 0.1825], ["N", 0.3333, 0.1667, 0.1825], ["N", 0.5, 0.5, 0.1825], ["N", 0.6667, 0.8333, 0.1825], ["N", 0.5, 0.0, 0.1825], ["N", 0.6667, 0.3333, 0.1825], ["N", 0.8333, 0.6667, 0.1825], ["N", 0.8333, 0.1667, 0.1825], ["Ga", 0.0, 0.5, 0.2248], ["Ga", 0.1667, 0.8333, 0.2248], ["Ga", 0.0, 0.0, 0.2248], ["Ga", 0.1667, 0.3333, 0.2248], ["Ga", 0.3333, 0.6667, 0.2248], ["Ga", 0.3333, 0.1667, 0.2248], ["Ga", 0.5, 0.5, 0.2248], ["Ga", 0.6667, 0.8333, 0.2248], ["Ga", 0.5, 0.0, 0.2248], ["Ga", 0.6667, 0.3333, 0.2248], ["Ga", 0.8333, 0.6667, 0.2248], ["Ga", 0.8333, 0.1667, 0.2248], ["N", 0.1667, 0.6667, 0.2387], ["N", 0.3333, 1.0, 0.2387], ["N", 0.1667, 0.1667, 0.2387], ["N", 0.3333, 0.5, 0.2387], ["N", 0.5, 0.8333, 0.2387], ["N", 0.5, 0.3333, 0.2387], ["N", 0.6667, 0.6667, 0.2387], ["N", 0.8333, 1.0, 0.2387], ["N", 0.6667, 0.1667, 0.2387], ["N", 0.8333, 0.5, 0.2387], ["N", 0.0, 0.8333, 0.2387], ["N", 1.0, 0.3333, 0.2387], ["H", 0.3333, 1.0, 0.2608], ["H", 0.1667, 0.1667, 0.2608], ["H", 0.3333, 0.5, 0.2608], ["H", 0.5, 0.8333, 0.2608], ["H", 0.6667, 0.6667, 0.2608], ["H", 0.6667, 0.1667, 0.2608], ["H", 0.8333, 0.5, 0.2608], ["H", 0.0, 0.8333, 0.2608], ["H", 1.0, 0.3333, 0.2608], ["O", 0.8231, 0.1671, 0.6456], ["O", 0.8611, 0.0651, 0.8617], ["O", 0.819, 0.9722, 0.7531], ["Ti", 0.151, 0.6518, 0.6704], ["O", 0.0706, 0.6086, 0.8535], ["N", 0.9887, 0.4919, 0.9575], ["Ti", 0.4389, 0.8986, 0.7341], ["Ti", 0.9716, 0.828, 0.9352], ["O", 0.5055, 0.1602, 0.687], ["Ti", 0.4973, 0.3288, 0.6702], ["Ti", 0.1784, 0.1444, 0.6743], ["N", 0.8563, 0.6769, 0.9607], ["Ti", 0.8238, 0.516, 0.9416], ["Ti", 0.7145, 0.1974, 0.7777], ["N", 0.3217, 0.1634, 0.9564], ["O", 0.4592, 0.5931, 0.7003], ["O", 0.3198, 0.3292, 0.9185], ["Ti", 0.646, 0.7995, 0.9242], ["Ti", 0.1286, 0.5081, 0.8787], ["Ti", 0.0909, 0.717, 0.7708], ["N", 0.3389, 0.3102, 0.6927], ["O", 0.7713, 0.4655, 0.8658], ["O", 0.9655, 0.0783, 0.6968], ["Al", 0.8653, 0.0182, 0.8979], ["O", 0.6861, 0.678, 0.8576], ["Ti", 0.4568, 0.4585, 0.7207], ["O", 0.007, 0.1613, 0.9169], ["N", 0.3731, 0.6793, 0.6499], ["O", 0.6758, 0.8666, 0.6473], ["O", 0.9416, 0.659, 0.9114], ["O", 0.6492, 0.3112, 0.6464], ["Ti", 0.6773, 0.187, 0.6733], ["O", 0.6372, 0.3268, 0.7762], ["Al", 0.4507, 0.2266, 0.7819], ["O", 0.8355, 0.7719, 0.7062], ["O", 0.3257, 0.1467, 0.6467], ["O", 0.3016, 0.6284, 0.9603], ["O", 0.8224, 0.3125, 0.694], ["O", 0.8539, 0.2992, 0.7533], ["O", 0.8238, 0.6468, 0.6512], ["O", 0.1923, 0.3425, 0.6486], ["O", 0.8326, 0.3419, 0.9145], ["O", 0.4695, 0.4712, 0.9599], ["O", 0.8504, 0.191, 0.9617], ["O", 0.2881, 0.432, 0.7432], ["Ti", 0.1612, 0.6444, 0.9414], ["Ti", 0.9198, 0.436, 0.7244], ["Al", 0.1591, 0.1826, 0.9396], ["O", 0.0977, 0.5647, 0.744], ["O", 0.0344, 0.0, 0.9579], ["O", 0.654, 0.8146, 0.9618], ["Ti", 0.6836, 0.3067, 0.8917], ["O", 0.1599, 0.9275, 0.9115], ["Al", 0.8907, 0.0427, 0.7879], ["O", 0.1543, 0.462, 0.9174], ["O", 0.9937, 0.6177, 0.6935], ["O", 0.4434, 0.0994, 0.8055], ["O", 0.5026, 0.2067, 0.9127], ["O", 0.3375, 0.7839, 0.8117], ["O", 0.4977, 0.9988, 0.6456], ["O", 0.3999, 0.7302, 0.7428], ["Ti", 0.2273, 0.3414, 0.7809], ["Ti", 0.3064, 0.9317, 0.8178], ["O", 0.671, 0.0115, 0.6868], ["O", 0.817, 0.3446, 0.8173], ["Ti", 0.9651, 0.3077, 0.9366], ["O", 0.0528, 0.5317, 0.6443], ["O", 0.2021, 0.5383, 0.6943], ["O", 0.1619, 0.7953, 0.9593], ["O", 0.9968, 0.0356, 0.6461], ["Al", 0.2539, 0.5683, 0.7317], ["O", 0.189, 0.6931, 0.9017], ["Ti", 0.834, 0.1954, 0.8452], ["O", 0.3648, 0.3146, 0.7929], ["Ti", 0.8852, 0.5133, 0.8317], ["O", 0.3815, 0.1665, 0.7469], ["N", 0.9422, 0.7487, 0.8575], ["O", 0.2709, 0.5569, 0.8558], ["Ti", 0.3406, 0.4929, 0.9336], ["N", 0.2094, 0.0166, 0.6925], ["O", 0.1604, 0.8782, 0.7945], ["Al", 0.4986, 0.347, 0.9367], ["O", 0.0476, 0.595, 0.8013], ["O", 0.2604, 0.8679, 0.7435], ["O", 0.6934, 0.9657, 0.9104], ["O", 0.4772, 0.4658, 0.6462], ["O", 0.0698, 0.9892, 0.7467], ["Ti", 0.914, 0.9436, 0.7264], ["O", 0.4524, 0.9993, 0.9578], ["Ti", 0.8345, 0.0291, 0.6653], ["Ti", 0.2111, 0.6084, 0.8219], ["O", 0.4745, 0.6369, 0.9141], ["O", 0.5941, 0.5333, 0.7524], ["O", 0.9265, 0.6891, 0.7625], ["O", 0.8676, 0.9019, 0.8089], ["O", 0.2492, 0.9114, 0.8559], ["O", 0.1481, 0.3156, 0.9608], ["Ti", 0.785, 0.6457, 0.8849], ["O", 0.0599, 0.1902, 0.7844], ["O", 0.5807, 0.0489, 0.7557], ["O", 0.9878, 0.3464, 0.8616], ["O", 0.6867, 0.1858, 0.8662], ["N", 0.8341, 0.8307, 0.9097], ["Ti", 0.357, 0.0468, 0.934], ["O", 0.2099, 0.8325, 0.6497], ["O", 0.616, 0.467, 0.6947], ["O", 0.7949, 0.4884, 0.7302], ["O", 0.3948, 0.876, 0.6931], ["O", 0.6643, 0.4772, 0.9131], ["O", 0.7892, 0.114, 0.8036], ["Al", 0.517, 0.864, 0.6654], ["Ti", 0.2331, 0.0171, 0.733], ["Ti", 0.8211, 0.7493, 0.8292], ["O", 0.2279, 0.4884, 0.7986], ["Ti", 0.1143, 0.7934, 0.88], ["O", 0.6556, 0.3707, 0.9607], ["Ti", 0.8199, 0.6184, 0.6892], ["Ti", 0.335, 0.5065, 0.6672], ["O", 0.7836, 0.5806, 0.8086], ["Ti", 0.7345, 0.5223, 0.7667], ["Al", 0.3499, 0.9974, 0.6694]]}, "definitions": "The barrier for holes is the channel's valence edge less the insulator's, and that for electrons is the insulator's conduction edge less the channel's. By our own rule, the glass's valence edge passes over one filled level for every 20 anions, which in oxides usually puts it 0.2 to 0.7 eV under the highest, and with nitrogen can put it further. Its conduction edge passes over up to as many empty levels that are spread over fewer than ten atoms.", "run_times": ["r²SCAN and HSE06 on the channel's crystal (4 atoms): 11 s on 16 vCPUs (Intel Xeon).", "melt, quench and vibrations of the glass with PET-MAD, 6 runs (112 atoms): 1,138 to 1,196 s each on 4 vCPUs (Intel Xeon).", "r²SCAN relaxation of the glass in the DFT code, 6 runs (112 atoms): 337 to 763 s each on 16 vCPUs (AMD EPYC, Intel Xeon).", "levels of the glass in the DFT code, once with HSE06 and twice with dielectric-dependent PBE0, 6 runs (112 atoms): 339 to 1,018 s each on 16 vCPUs (AMD EPYC).", "melt and quench of the insulator on the channel with PET-MAD, 10 runs (289 atoms): 732 to 1,384 s each on 16 vCPUs (AMD EPYC, Intel Xeon).", "r²SCAN relaxation of the stack in the DFT code, 10 runs (379 atoms): 357 to 1,357 s each on 16 vCPUs (AMD EPYC, Intel Xeon)."]}